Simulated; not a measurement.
{"formula": "CaLaMnRuO6", "space_group": "Pc", "property": "Bader charges", "method": {"name": "r²SCAN+U (U = 1.7 eV on Mn), with Bader's analysis of the density", "program": "our DFT code", "known_error": "In our tests on over 100 crystals, our DFT code's and VASP's mean charges of an element differed by 0.01 e in the median, and by about 0.3 e at most, in perchlorates, where our DFT code's match a calculation with all the electrons."}, "notes": ["A Bader charge is not an oxidation state: in a salt it's usually smaller, and in an alloy it also counts how the atoms share the space.", "Our own script averages the atoms' charges, and gives any maximum of the density on a bond between two like atoms of a non-metal or metalloid to those atoms.", "The remaining notes are on the crystal's structure and ground state.", "r²SCAN+U can choose the wrong magnetic order, or give one to a crystal that really has none."], "caution": "The crystal's structure or ground state is in some doubt; see the notes after the results.", "values": {"mean_charges_e": {"Ca": 1.61, "La": 2.16, "Mn": 1.62, "Ru": 2.02, "O": -1.24}, "mean_basin_volumes_Å3": {"Ca": 11.6, "La": 17.3, "Mn": 8.8, "Ru": 9.9, "O": 12.4}}, "structure": {"cell": {"a": 5.502, "b": 5.668, "c": 9.562, "beta": 125}, "sites": [["Ca", "2a", 0, 0.1932, 0], ["La", "2a", 0.477, 0.2959, 0.5013], ["Mn", "2a", 0.7345, 0.2491, 0.2492], ["Ru", "2a", 0.2372, 0.2495, 0.7518], ["O", "2a", 0.0889, 0.0342, 0.299], ["O", "2a", 0.3734, 0.4626, 0.1991], ["O", "2a", 0.4757, 0.0501, 0.7056], ["O", "2a", 0.5746, 0.277, 0.9913], ["O", "2a", 0.9092, 0.2181, 0.509], ["O", "2a", 0.994, 0.4416, 0.7982]], "relaxed_in": "r²SCAN+U (U = 1.7 eV on Mn)", "starting_structure": "a calculated one from the Materials Project"}, "ground_state": {"method": "r²SCAN+U", "program": "our DFT code", "energy_above_hull_meV_per_atom": 4, "magnetic_order": "ferrimagnetic"}, "notes_on_the_results": {"notes": ["The remaining notes are on the crystal's structure and ground state.", "The crystal has moments on Ru, which has no U, and in our tests on such compounds so narrow a gap in r²SCAN+U was typically a seventh of HSE06's.", "The ground state leaves out spin–orbit coupling, which is strong on Ru, and can change or remove the moments, and with them the order and any gap."]}, "run_times": {"this_property": ["Our DFT code, r²SCAN+U single point with Bader charges (20 atoms, 150 k-points, spin-polarised): 97 s on 16 vCPUs (AMD EPYC)."]}}